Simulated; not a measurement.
{"formula": "PbTi2O5", "space_group": "Pmmn", "property": "Raman spectrum", "method": {"name": "harmonic modes at Γ, from force constants, Born charges and Raman tensors by perturbation theory in r²SCAN, with Placzek's formula for a powder's areas at 532 nm and 300 K, off resonance", "program": "The DFT code, with our own scripts for the modes, their symmetries and their areas", "known_error": "In our tests on 40 insulators, half of 110 measured Raman lines were met within 1.4%, and nine in ten within 7%; the line of largest area was the one that is measured strongest in 8 of 10 crystals (whose spectra we took from memory), and no efficiency was set against a measured one."}, "notes": ["Strongest means of largest area. Widths aren't calculated, and a narrow line may stand taller.", "Only a few kinds of bond are examined in naming a mode's motion, so it may also stretch others.", "The vibrations are calculated without spin–orbit coupling, which can shift them with such heavy atoms.", "The remaining notes are on the crystal's structure and ground state.", "The gap in r²SCAN is typically 20 to 30% too narrow, by our tests."], "caution": "Some of these results are doubtful; see the notes after them.", "structure": {"origin_choice": 2, "cell": {"a": 3.744, "b": 11.586, "c": 5.071}, "sites": [["Pb", "2a", 0.25, 0.25, 0.1214], ["Ti", "4e", 0.25, 0.5954, 0.3965], ["O", "2b", 0.25, 0.75, 0.5317], ["O", "4e", 0.25, 0.0744, 0.4881], ["O", "4e", 0.25, 0.6158, 0.0637]], "relaxed_in": "r²SCAN", "starting_structure": "a calculated one, made by putting other elements into a structure from the Materials Project or the Crystallography Open Database and relaxing it with the learned potential PET-OMat"}, "values": {"lines_allowed_by_symmetry": 24, "strongest_line_cm-1": 865, "strongest_line_percent_of_area": 28, "strongest_line_efficiency_1e-9_per_cm_per_sr": 710, "total_efficiency_1e-9_per_cm_per_sr": 2600, "lines": [{"frequency_cm-1": 33, "symmetry": "B2g", "area_percent_of_strongest": null, "kinetic_energy_and_motion": "Pb 100%"}, {"frequency_cm-1": 52, "symmetry": "Ag", "area_percent_of_strongest": 11, "kinetic_energy_and_motion": "Pb 82%"}, {"frequency_cm-1": 70, "symmetry": "B3g", "area_percent_of_strongest": 22, "kinetic_energy_and_motion": "Pb 95%"}, {"frequency_cm-1": 149, "symmetry": "Ag", "area_percent_of_strongest": 21, "kinetic_energy_and_motion": "O 48%, Ti 34%, Pb 17%"}, {"frequency_cm-1": 156, "symmetry": "B3g", "area_percent_of_strongest": 10, "kinetic_energy_and_motion": "Ti 55%, O 42%"}, {"frequency_cm-1": 160, "symmetry": "B2g", "area_percent_of_strongest": "<1", "kinetic_energy_and_motion": "O 62%, Ti 38%"}, {"frequency_cm-1": 192, "symmetry": "B1g", "area_percent_of_strongest": 4, "kinetic_energy_and_motion": "Ti 52%, O 48%"}, {"frequency_cm-1": 232, "symmetry": "B3g", "area_percent_of_strongest": 1, "kinetic_energy_and_motion": "O 69%, Ti 30%"}, {"frequency_cm-1": 257, "symmetry": "Ag", "area_percent_of_strongest": 18, "kinetic_energy_and_motion": "O 86%"}, {"frequency_cm-1": 280, "symmetry": "B2g", "area_percent_of_strongest": 43, "kinetic_energy_and_motion": "O 62%, Ti 38%"}, {"frequency_cm-1": 292, "symmetry": "B1g", "area_percent_of_strongest": 20, "kinetic_energy_and_motion": "O 57%, Ti 43%"}, {"frequency_cm-1": 298, "symmetry": "Ag", "area_percent_of_strongest": 20, "kinetic_energy_and_motion": "O 93%"}, {"frequency_cm-1": 300, "symmetry": "B2g", "area_percent_of_strongest": "<1", "kinetic_energy_and_motion": "O 80%, Ti 20%"}, {"frequency_cm-1": 304, "symmetry": "B3g", "area_percent_of_strongest": 2, "kinetic_energy_and_motion": "O 81%, Ti 18%"}, {"frequency_cm-1": 352, "symmetry": "B3g", "area_percent_of_strongest": 9, "kinetic_energy_and_motion": "Ti 52%, O 48%"}, {"frequency_cm-1": 400, "symmetry": "Ag", "area_percent_of_strongest": 8, "kinetic_energy_and_motion": "O 65%, Ti 35%"}, {"frequency_cm-1": 439, "symmetry": "Ag", "area_percent_of_strongest": 4, "kinetic_energy_and_motion": "Ti 71%, O 29%; stretches Ti–O"}, {"frequency_cm-1": 510, "symmetry": "B3g", "area_percent_of_strongest": 14, "kinetic_energy_and_motion": "O 100%; stretches Ti–O"}, {"frequency_cm-1": 515, "symmetry": "Ag", "area_percent_of_strongest": 7, "kinetic_energy_and_motion": "O 98%; stretches Ti–O"}, {"frequency_cm-1": 612, "symmetry": "B1g", "area_percent_of_strongest": 13, "kinetic_energy_and_motion": "O 96%; stretches Ti–O"}, {"frequency_cm-1": 615, "symmetry": "B2g", "area_percent_of_strongest": 28, "kinetic_energy_and_motion": "O 96%; stretches Ti–O"}, {"frequency_cm-1": 682, "symmetry": "B3g", "area_percent_of_strongest": 3, "kinetic_energy_and_motion": "O 79%, Ti 20%; stretches Ti–O"}, {"frequency_cm-1": 865, "symmetry": "Ag", "area_percent_of_strongest": 100, "kinetic_energy_and_motion": "O 73%, Ti 27%; stretches Ti–O"}, {"frequency_cm-1": 870, "symmetry": "B3g", "area_percent_of_strongest": 3, "kinetic_energy_and_motion": "O 76%, Ti 24%; stretches Ti–O"}], "optical_modes_by_where_symmetry_allows_them": {"Raman": "8Ag + 3B1g + 5B2g + 8B3g", "infrared": "7B1u + 7B2u + 4B3u", "neither Raman nor infrared": "3Au"}, "mean_electronic_permittivity": 4.84}, "ground_state": {"method": "r²SCAN", "program": "dft", "energy_above_hull_meV_per_atom": 39, "magnetic_order": "none"}, "notes_on_the_results": {"notes": ["Its lines under 50 cm⁻¹ aren't counted among the strongest, in the shares or in the efficiencies. They lie close to the laser's own line, and their areas go nearly as the inverse square of an unsure frequency. As calculated, and in percent of the strongest line above 50 cm⁻¹, the area is 19 at 33 cm⁻¹.", "In the vibration at 865 cm⁻¹, with the largest move of an atom taken as 0.1 Å, the first-order changes of length include −0.01 to +0.14 Å for Ti–O (1.70 to 2.02 Å long, and changing most at 1.70).", "For the three strongest lines above 50 cm⁻¹, the sites with at least 15% of the kinetic energy are: O3 (72%) and Ti (27%) in the Ag line at 865 cm⁻¹; O3 (45%) and Ti (38%) in the B2g line at 280 cm⁻¹; O2 (94%) in the B2g line at 615 cm⁻¹. An element's sites are numbered in the structure's order.", "With a least direct gap of only 2.92 eV in r²SCAN, the Raman strengths are rough, and in our test a gap of 1.2 eV gave ZnO the wrong strongest line. They grow fast as a gap narrows, so any error in the gap shows in them, and a laser of 2.33 eV that is near the real gap, or above it, gives other strengths, by resonance.", "In its harmonic spectrum, by frozen waves, a mode at Γ or on the zone's boundary is too soft, beside the calculation's noise, to be sure of its frequency or that it's real."]}, "run_times": {"this_property": ["r²SCAN DFPT Γ-point phonons, permittivity and Born charges with their ground state (16 atoms, 72 k-points, further k-points of its own for the field's response): 3.0 min on 4 vCPUs (Intel Xeon Platinum 8375C).", "r²SCAN DFPT Raman tensors and χ⁽²⁾ with their ground state (16 atoms, 60 k-points, further k-points of its own for the field's response): 45 s on 16 vCPUs (AMD EPYC).", "Together these used 24 vCPU-minutes."]}}